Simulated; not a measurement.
{"formula": "Sr3Co2O5Cl2", "space_group": "Imm2", "property": "lattice thermal conductivity", "of": {"temperature_K": 600}, "method": {"name": "the phonons' Boltzmann equation with three-phonon, four-phonon and isotope scattering but none by spins, and wave-like tunnelling between branches, on forces from r²SCAN+U", "program": "The DFT code, phono3py 4.13 and FourPhonon 1.3, with our own scripts for the force constants", "known_error": "Our test against measurement left out runs that failed such a check."}, "notes": ["An element's sites are numbered in the order in which the structure lists them.", "Wavevectors q are in the reciprocal axes of the conventional cell. After ≡ comes the shortest equivalent one.", "The remaining notes are on the crystal's structure and ground state.", "In our tests on oxides, the gap in r²SCAN with a U missed measured ones by 0.5 eV on average, and was about as often too wide as too narrow.", "r²SCAN+U can choose the wrong magnetic order, or give one to a crystal that really has none.", "With a U, an order of the d orbitals can distort a crystal far more than it really does."], "caution": "Some of these results are doubtful; see the notes after them.", "values": {"conductivity_W_per_m_K": null}, "structure": {"cell": {"a": 4.075, "b": 23.987, "c": 3.76}, "sites": [["Sr", "2a", 0, 0, 0], ["Sr", "4d", 0, 0.1552, 0.0044], ["Co", "4d", 0, 0.4218, 0.0071], ["O", "2b", 0, 0.5, 0.973], ["O", "4d", 0, 0.0847, 0.5039], ["O", "4d", 0, 0.4076, 0.4985], ["Cl", "4d", 0, 0.2961, 0.0031]], "relaxed_in": "r²SCAN+U (U = 2.3 eV on Co)", "starting_structure": "a measured one from the Crystallography Open Database"}, "ground_state": {"method": "r²SCAN+U", "program": "dft", "energy_above_hull_meV_per_atom": 16, "magnetic_order": "antiferromagnetic"}, "notes_on_the_results": {"notes": ["The conductivity isn't settled, since the fitted force constants miss the cubic forces by 27.8%, where the limit is 25%. That is a failure of the fit, which in a magnet or a metal can come of the electrons changing their state as the atoms move.", "Its phonons' widths are on average 13.7% of their frequencies, where we trust this perturbation theory only up to 8%. The solution itself came to 1.38 W/(m K), as a mean over directions. That and the figures below may be far off, and count as no values. In our tests, crystals that were too anharmonic mostly came out at 0.4 to 0.9 times their measured conductivities, but CuI at 4 times. The force constants were fitted to the forces in 58 randomly displaced supercells, with Born charges found by perturbation theory with PBEsol+U, on the crystal as relaxed in that, with a U of 3.32 eV on Co.", "By direction, the solution came to 1.72 W/(m K) along a, 0.81 along b and 1.60 along c.", "The forces are those of the antiferromagnetic state that was calculated, at 0 K. Its spins or orbitals then have less symmetry than the crystal, so the fit averages the force constants over their domains, and misses the harmonic forces by 4.3%. Heat that the spins carry is left out, and so is their scattering of phonons. That scattering would lower the lattice's part, above all where the spins are disordered. In our test at 300 K, MnF₂, MnO and MnTe, and NiO and Fe₂O₃ with a U, came out at 0.7 to 1.4 times their measured conductivities, but Cr₂O₃ at 3.4 times.", "The heat capacity is 2.60 MJ/(m³ K). In displacements as large as classical thermal motion's, the cubic forces are 26% of the harmonic ones. The strongest bonds set that figure, which says little of a loosely held atom. Over all the modes, most of which carry little heat, the phonons' widths are on average 13.7% of their frequencies. Four-phonon collisions make 18% of the scattering of those that carry the heat.", "Half of the heat is carried by phonons below 74 cm⁻¹, and nine tenths below 328, in a spectrum that reaches 710 and whose widest gap runs from 620 to 684. Half is carried by free paths of over 2.9 nm, in modes that hold 1.7% of the heat capacity. Half is carried by phonons that are faster than 2.5 km/s, and half by those that live longer than 1.2 ps. These medians follow whichever modes still carry the heat, so more scattering can raise them. Those figures are of the mean over directions. In the worst one, half of the heat is carried by modes that hold 0.04% of the heat capacity, and the carriers' velocities have a median component that way of 2.4 km/s, and their lifetimes a median of 8.1 ps. In the best, those are 0.81%, 2.4 km/s and 1.3 ps.", "By frequency, in steps of 50 cm⁻¹ from zero, the shares of the heat are 38, 18, 17, 7, 4, 3, 3, 3 and 3%, with 3% above 450. By branch, counted from the lowest at each wavevector, the first 6 carry 16, 22, 11, 4, 3 and 3%, and the other 30 together 41%.", "These are the 8 modes with the largest shares of the heat on this mesh of 726 wavevectors, each with its number of equivalent wavevectors, its frequency, speed and lifetime, and their joint share: branch 2 at q = (1/11, 1/3, 0), ×4, 33 cm⁻¹, 3.7 km/s, 6.6 ps, 2.5%; branch 2 at q = (0, 1/3, 0), ×2, 14 cm⁻¹, 2.9 km/s, 34 ps, 2.5%; branch 2 at q = (0, 1/3, 1/11), ×4, 35 cm⁻¹, 3.7 km/s, 5.2 ps, 2.1%; branch 3 at q = (0, 1/3, 0), ×2, 18 cm⁻¹, 3.5 km/s, 20 ps, 2.1%; branch 2 at q = (1/11, 0, 0), ×2, 30 cm⁻¹, 3.9 km/s, 7.8 ps, 2.1%; branch 3 at q = (1/11, 1/3, 0), ×4, 46 cm⁻¹, 4.9 km/s, 3.0 ps, 1.9%; branch 3 at q = (1/11, 0, 0), ×2, 43 cm⁻¹, 5.5 km/s, 3.8 ps, 1.9%; branch 2 at q = (0, 0, 1/11), ×2, 32 cm⁻¹, 3.9 km/s, 6.7 ps, 1.9%. The modes nearest Γ also stand for the longer waves that the mesh misses, so their shares, and those of the lowest frequencies, depend on the mesh. The four-phonon rates are sampled at random, so the lifetime and share of a mode that is scattered mostly that way can be far off.", "It would be 15% higher without four-phonon scattering, the same with one isotope of each element, and the same by relaxation times, which treat every collision as resisting the flow. Tunnelling between modes gives 46% of it, or 0.63 W/(m K), which is left out of the shares of the heat above. Our own correction for the longest sound waves, which phono3py's mesh samples poorly, gives 5% of the conductivity. In grains of 100 nm, whose walls scatter every phonon, it is 1.31 W/(m K), or 95% as much. That includes 0.63 W/(m K) of tunnelling, which was calculated again with the walls' scattering added to the modes' widths. Of the heat in those grains, tunnelling aside, half is carried below 92 cm⁻¹ and nine tenths below 345, and the lowest three branches carry 44%. With tunnelling, the conductivity within such a grain is 1.63 W/(m K) along a, 0.75 along b and 1.56 along c. Tunnelling isn't calculated again for the mean values without four-phonon scattering and with one isotope of each element, but is held at 0.63 W/(m K).", "By the fitted force constants, the lowest optical mode at Γ is 63 cm⁻¹, moving the atoms mostly along c, with 56% of its kinetic energy on Sr (56% on Sr2), 20% on Co, 13% on Cl and 11% on O; and the lowest mode of the waves that double the cell, at the zone-boundary point q = (0, 0, 1) ≡ (0, 1, 0), is 31 cm⁻¹, moving the atoms mostly along c, with 53% of its kinetic energy on Sr (29% on Sr2 and 23% on Sr1), 25% on Co and 16% on O. Under 40 cm⁻¹ the fit can be off by tens of cm⁻¹, and can hide a weak instability. A mode can be low because its atoms are heavy, so these shares needn't show which atom is held most loosely.", "At 600 K its phonons are strongly damped. Heat then also shifts their frequencies, which is left out, and can change the value by a third or more.", "A separate calculation of its harmonic spectrum, by frozen waves, found no imaginary mode at its own wavevectors.", "The remaining notes are on the crystal's structure and ground state.", "The crystal's relaxation began in space group I4/mmm with 12 atoms in the primitive cell, and didn't keep that symmetry."]}, "run_times": {"this_property": ["Drawing of randomly displaced supercells: 1 s on 4 vCPUs (AMD EPYC).", "r²SCAN+U single point, 62 runs (spin-polarised): from 54 s (72 atoms, 6 k-points) to 13 min (120 atoms, 2×2×2 k-mesh) on 16 vCPUs (AMD EPYC), summing to 3.0 h.", "PBEsol+U single point, 3 runs (24 atoms, spin-polarised): from 15 s (32 k-points) to 32 s (120 k-points) on 16 vCPUs (AMD EPYC), summing to 62 s.", "PBEsol+U single point, 2 runs (24 atoms, 15 k-points, spin-polarised, light settings): 17 to 18 s each on 4 vCPUs (AMD EPYC).", "PBEsol+U search for the lowest filling of the orbitals, 2 runs (24 atoms, 9 k-points, spin-polarised, light settings): 13 to 59 s each on 4 vCPUs (AMD EPYC).", "PBEsol+U relaxation, 2 runs (24 atoms, spin-polarised): 35 s (100 k-points, 2 steps) and 43 s (60 k-points, 9 steps) on 16 vCPUs (AMD EPYC).", "PBEsol+U single point with band energies, 4 runs (24 atoms, 100 k-points, spin-polarised): from 31 s (bands at 17 k-points) to 81 s (bands at 141 k-points) on 16 vCPUs (AMD EPYC), summing to 3.9 min.", "PBEsol+U DFPT permittivity and Born charges with their ground state (24 atoms, 72 k-points, further k-points of its own for the field's response, spin-polarised): 5.3 min on 16 vCPUs (AMD EPYC).", "phono3py and FourPhonon, phonon Boltzmann transport with three-phonon scattering and randomly sampled four-phonon processes, after a fit of force constants to given forces (12 atoms, 726 three-phonon q-points): 5.9 min on 16 vCPUs (AMD EPYC).", "Together these used 53 vCPU-hours."]}}